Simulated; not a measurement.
{"formula": "Cu6NbVSe8", "space_group": "P-42m", "property": "large polarons", "method": {"name": "r²SCAN, by Fröhlich's model and Feynman's solution of it, from the band masses, the Born charges and the vibrations at Γ", "program": "dft", "known_error": "In our tests on six simple semiconductors and halides, the electrons' coupling lay within 20% of the value that follows from measurements in five (listed by Devreese, arXiv:cond-mat/0004497) and was half of it in CuCl (whose measured phonon we took from memory), and holes, edges of d or f bands and compounds of Pb, Bi or Po weren't tested."}, "notes": ["Spin–orbit coupling is left out. Where an edge is made of the levels of Se, other than s levels, it can change that carrier's mass severalfold, and the other values change with the mass.", "Masses are in electron masses, at the polar phonons' energy from each band edge, and α is the Fröhlich coupling. The model leaves out short-range forces, which can trap a carrier whatever its α.", "The remaining notes are on the crystal's structure and ground state.", "r²SCAN puts Cu's and Ag's filled d levels too high, so such a compound's gap is typically 0.6 to 1.1 eV too narrow, and can close."], "caution": "Some of these results are doubtful; see the notes after them.", "values": {"electron_frohlich_coupling": 0.185, "electron_polaron_binding_meV": 5.1, "electron_polaron_mass_m_e": 1.8, "hole_frohlich_coupling": 0.117, "hole_polaron_binding_meV": 3.2, "hole_polaron_mass_m_e": 0.69, "mean_longitudinal_polar_phonon_meV": 28}, "structure": {"cell": {"a": 5.624, "c": 11.238}, "sites": [["Cu", "2e", 0.5, 0, 0], ["Cu", "2f", 0.5, 0, 0.5], ["Cu", "2g", 0, 0, 0.2523], ["Nb", "1a", 0, 0, 0], ["V", "1c", 0, 0, 0.5], ["Se", "4n", 0.2414, 0.2414, 0.38], ["Se", "4n", 0.2509, 0.2509, 0.8738]], "relaxed_in": "r²SCAN", "starting_structure": "a calculated one from the Materials Project"}, "ground_state": {"method": "r²SCAN", "program": "dft", "energy_above_hull_meV_per_atom": 0, "magnetic_order": "none"}, "notes_on_the_results": {"notes": ["ε∞ is 7.33 and ε₀ is 7.67, and 1/ε∞ − 1/ε₀, as a mean over directions, is 0.00600. The longitudinal polar modes that screen most lie between 17 and 44 meV.", "Electrons: the conductivity mass is 1.8, and α uses ⟨√m⟩² = 1.8. Summed over the polar modes, α is 0.19, and with a mean phonon of 28 meV the length √(ħ/2mω) is 8.6 Å. The polaron is bound by 5.1 meV, and its mass is 1.8. Another valley, 0.09 eV further from the gap, is left out.", "Holes: the conductivity mass is 0.67, and α uses ⟨√m⟩² = 0.74, over 3 bands. Summed over the polar modes, α is 0.12, and with a mean phonon of 28 meV the length √(ħ/2mω) is 13.6 Å. The polaron is bound by 3.2 meV, and its mass is 0.69. With the band's anisotropy, the coupling is taken to add to the polaron's mass as α = 0.14 would in a round band. By direction and band, the masses run from about 0.45 to 3.1 or more, so one mass stands for them only roughly.", "With so narrow a calculated gap, ε∞ and a light band's mass can be far off, and the polarons' values with them."]}, "run_times": {"this_property": ["r²SCAN DFPT Γ-point phonons, permittivity and Born charges with their ground state (16 atoms, 64 k-points, further k-points of its own for the field's response): 2.5 min on 16 vCPUs (Intel Xeon).", "r²SCAN single point with band energies, 2 runs (16 atoms, 32 k-points, bands at 49 k-points): 20 to 34 s each on 16 vCPUs (Intel Xeon).", "r²SCAN single point with band energies, 3 runs (16 atoms, 32 k-points): from 24 s (bands at 5 k-points) to 28 s (bands at 10 k-points) on 4 vCPUs (Intel Xeon), summing to 77 s.", "Together these used 59 vCPU-minutes."]}}